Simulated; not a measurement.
{"formula": "PdAu2Zn3", "space_group": "P4/mmm", "property": "Bader charges", "method": {"name": "r²SCAN, with Bader's analysis of the density", "program": "our DFT code", "known_error": "In our tests on over 100 crystals, our DFT code's and VASP's mean charges of an element differed by 0.01 e in the median, and by about 0.3 e at most, in perchlorates, where our DFT code's match a calculation with all the electrons."}, "notes": ["Sites are numbered by element in the order of the structure's list, and are given only where an element's atoms differ by 0.05 e or more.", "A Bader charge is not an oxidation state: in a salt it's usually smaller, and in an alloy it also counts how the atoms share the space.", "Our own script averages the atoms' charges, and gives any maximum of the density on a bond between two like atoms of a non-metal or metalloid to those atoms.", "Electrons between the atoms, as in an electride, count as an atom's unless the density has a maximum there.", "The values leave out spin–orbit coupling."], "structure": {"cell": {"a": 3.064, "c": 9.638}, "sites": [["Pd", "1a", 0, 0, 0], ["Au", "2g", 0, 0, 0.3255], ["Zn", "1d", 0.5, 0.5, 0.5], ["Zn", "2h", 0.5, 0.5, 0.1538]], "relaxed_in": "r²SCAN", "starting_structure": "a calculated one from the Alexandria database"}, "values": {"mean_charges_e": {"Pd": -0.49, "Au": -0.62, "Zn": 0.57}, "charges_of_unlike_sites_e": {"Zn1": 0.62, "Zn2": 0.55}, "mean_basin_volumes_Å3": {"Pd": 16.9, "Au": 19.9, "Zn": 11.3}}, "ground_state": {"method": "r²SCAN", "program": "our DFT code", "energy_above_hull_meV_per_atom": 8, "magnetic_order": "none"}, "run_times": {"this_property": ["Our DFT code, r²SCAN single point with Bader charges (6 atoms, 968 k-points): 16 s on 4 vCPUs (AMD EPYC)."]}}